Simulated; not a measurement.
{"film": "NiSi2", "face": "NiSi₂(111)", "precursor": "Ni(iPr-dad)2", "co_reactants": ["Si2Cl6", "H2"], "abbreviations": {"iPr-dad": "1,4-diisopropyl-1,4-diazabutadiene, C8H16N2"}, "about": "A calculated cycle of thermal atomic layer deposition (ALD), in growth on one face of the film itself, so it says nothing of nucleation on another material. Its values are calculated, and use a measurement only where they say so. The precursor and the process may never have been tried, and volatility wasn't calculated. * marks an adsorbed species, (g) a gas and (s) a solid. Formulas show which atoms are joined, and no multiple bonds.", "caveat": "In rev-vdW-DF2's tests of this slab with Cl, CO and an adatom, a finer k-mesh than the energies' moved an energy of adsorption by up to 0.02 eV (2.5%), a wider cell (where the site was the same) by 0.009 eV (1.1%), and more held layers by 0.01 eV (1.2%), where the percentages are of those energies' mean size.", "series": ["Thermal ALD on NiSi₂(111) with Si2Cl6 and then H2, in which the metal's precursor changes", "Thermal ALD on NiSi₂(111) from Ni(iPr-dad)2, in which the co-reactant changes", "Thermal ALD from Ni(iPr-dad)2 and Si2Cl6 and then H2, in which the film or its face changes"], "conditions": "Ni(iPr-dad)2 at 10 Pa for 2 s, then Si2Cl6 at 100 Pa for 10 s, then H2 at 100 Pa for 10 s, each followed by 5 s in vacuum.", "method": {"slab": "The slab was cut from the crystal at rev-vdW-DF2's lattice (a = 5.437 Å), and is 10.9 Å thick, with its lowest 50% of atoms held and Si outermost. In rev-vdW-DF2 it had the lowest surface energy of 18 endings of 9 low-index faces that aren't polar, each in its smallest cell, at chemical potentials midway between those of the film's equilibria with its two neighbouring solids.", "dft": "Plane-wave PAW DFT in our DFT code. Each adsorbed fragment and each step was calculated alone on a slab about 11 to 14 Å wide. Learned potentials proposed poses and paths, and rev-vdW-DF2 gave the structures and the adsorbates' harmonic vibrations. r²SCAN+rVV10, optB88-vdW and RPBE are single points on those. optB88-vdW is close kin to rev-vdW-DF2, so their agreement shows little. RPBE has no dispersion, and can leave a molecule unbound on those structures, which acts as a false barrier to its landing, so its kinetics means little for bulky precursors.", "network": "The steps were listed by rule: the loss of each ligand, the scissions of small fragments, chosen transfers of H and of ligands, and the ways to volatile products. A step outside that list may be faster. A metal complex or silane that any of our cycles doses is taken only in the pose in which it lands, even where a step makes it on the face. Some have a form that is lower by 0.2 to about 2 eV, so such a step can be far too slow. A larger ligand breaks down only by the one or two routes that a rough search with the learned potential PET-MAD found easiest, and takes H in one order. That choice matters: for one Ru precursor, adding other cycles' carbon fragments cut the growth 7 to 600 times, and the precursor's own deposition thousands of times.", "rates": "Harmonic transition-state theory, on the adsorbates' own modes less a saddle's lowest, with those under 50 cm⁻¹ raised to that, and ideal gases with their full entropy. There's no tunnelling, and equivalent paths count once. Diffusion and a molecule's landing in its adsorbed state are assumed to have no barrier. An atom joins or leaves a solid, with no barrier, as a bare adatom. On a flat face a lone one usually lies well above the solid, so the last ligand may leave more easily at a real step or island. A metal atom can also do so with one of the face's O, as at a kink, and in a further run with one halogen. Either can give etching, which may or may not be real. Where DFT's layers of a compound film's own elements, or of Al or Zn, gather into islands, atoms also pass straight between those and the solids, which can speed etching as well as growth, though a step's values are a lone adatom's. Other atoms first have to leave theirs.", "simulation": "Our own mean-field rate equations, with 15 sites a nm² and nothing fitted to measurements, ran from the clean face for up to 100 cycles. Residues can go on building up for thousands, so even a growth that isn't marked as still changing may later fall, or stop. By-products never return, one with a metal, Si or B but no C or H leaves no faster than its vapour pressure in that functional allows (where it isn't also a reactant, and the calculated solids and 100 Pa of O2 can make it up; RPBE's is often many powers of ten above the others', and can give false etching), and the face keeps its structure. In a cycle, residues stay on top and block the face, and a solid that their chemical potentials favour is only noted. The precursor was also run by itself, on the steps that all its cycles on this face share, and once more with its metal's carbides, nitrides, oxides and phosphides free to grow and one atomic layer of the film within reach. Any carbon of its own can also become graphite, with no barrier, in a third such run, and in no other. In those three its own O, and its N except on a nitride, are crowded as its other fragments are. No other solid has a surface of its own, so the model can miss the growth of an oxide that ends a real window. The cycles ended sooner only where they repeated exactly, or were very slow to integrate. Any others are marked as still changing if their deposit varied by over 5% plus 0.005 atoms a nm² in the last 30, unless they swing. A swing's mean can depend on the time steps. The metal and each calculated compound of the film's two elements can grow, with no barrier to nucleation or to mixing, though a bare metal atom reaches a compound only through its pure solid, and one atomic layer of the earlier film can react in each cycle, or in the whole of a reactant's run by itself. Many windows rest on that depth. Si or B that nothing takes up stays adsorbed, so its dose limits itself by assumption. Bare foreign adatoms that are under 1e-20 a site name no solid, unless the face also holds islands of them, or bare carbon chains.", "crowding": "A fragment's binding weakens as in DFT's layers of it, or of one with the same two or more atoms other than H, and steeply beyond the densest, which a small cell can make too sharp for a large ligand. Any other, and NH3, is raised by the layer's spreading pressure times its van der Waals footprint, and if it's volatile by at most its binding. Any attraction in DFT's layers is left out, unless single atoms gather into islands. A gas with a calculated vapour pressure counts as volatile above 1e-4 Pa, a sharp switch that can itself start or stop the growth. Only this cycle's own layers lend their curves, so another cycle on this face may crowd the same fragment differently. A molecule that may lie on top of the layer takes almost no room, so one that evaporates slowly can pile up past a layer. A metal complex's saddle is raised as its reactants are, and any other by the mean of its two sides. There are no hydrogen bonds between unlike species, so NH3 and H2O are hindered too much. In 5678 of our rev-vdW-DF2 calculations of a fragment or a saddle in a layer of another, made after this rule was chosen, the mean rise was 0.52 eV, and 0.80 eV by this rule, whose mean error was 0.50 eV (77% of the rises' mean size). 40% of those layers were of O, CO, Cl or F, and 75% on pure metals. A full layer can jam, since a step's products need their whole size in it, which can give a false lack of growth. Growth can be very sensitive to those sizes: making one residue 7% smaller cut one cycle's a hundredfold, and giving fragments that differ only in H their own sizes, in place of one, moved some onsets by over 200 K, in several functionals alike. The model also assumes that H crowds only H, that bare metal atoms crowd only each other, that a co-reactant's own O, N, halogen, Si, B, Al or Zn species crowd only each other (but for O beside a halide or oxide precursor), and that all the rest crowd each other. In DFT's layers those groups do crowd each other. The assumption stands in for a real layer's defects and for reactions on top of it, so the groups' amounts can add up to more than a real face holds. One further run has a single group. Where a layer was calculated in two cells, and its lone fragment binds more strongly in the wider one than in the narrower, that gain is left out, as is any smaller repulsion."}, "checks_against_measurements": ["This model missed our pass mark against published processes (70% of each outcome right, and temperatures within 50 K, better than guessing their median and 75% in order). So did an earlier version, whose cases guided its changes. It ran at its own doses, on flat faces, and is fitted to no case, but wasn't built blind to any. Growth counted, self-limited or not, at any temperature that the paper tried, unless one foreign solid stayed favoured. The figures are rev-vdW-DF2's. Its new cases are too few for a pass. Of 6 processes that grew the metal, it grew it in 3, but all of those are just old cases with one more dose. In 6 that grew an oxide or a nitride, it grew no metal, but nothing else either. For 7 precursors, its temperatures of decomposition were a mean 219 K from the published ones (42% of the absolute temperature; +162 K with its sign), or 120 K (23%; +40 K) if their carbon can become graphite, against 85 K for guessing their median. Many of the published ones are only upper bounds, and one is disputed. On the old cases, which are no test of the changes, it grew the metal in 19 of the 24 that did (RPBE in 4, and rev-vdW-DF2 in 2 if every adsorbate crowds every other), and wrongly in 3 of the 11 that didn't. It was off by 78 K (16%; +58 K) in 18 lowest reported temperatures of growth, against 47 K for guessing, and by 267 K (50%; +255 K) in 8 of decomposition, or 126 K (24%; +37 K) with graphite, against 86 K. Temperatures outside 50 to 650 °C count as those ends, and without graphite 9 of the 15 precursors didn't decompose below 650 °C. Most of the processes that grew the metal burn the ligands of Ru, Rh or Ir, and none confirms the model's growth from a chloride, or of a silicide or an aluminide.", "Against the tabulated enthalpies of 26 whole reactions of 12 precursors (halides, carbonyls and RuO₄), for each molecule of precursor, the mean absolute error was 1.57 eV (47% of the mean size) in rev-vdW-DF2, 1.59 (47%) in r²SCAN+rVV10, 1.94 (57%) in optB88-vdW and 1.76 (52%) in RPBE. Every one was too far uphill in every method, so the methods' spread doesn't show this error. VASP repeated three of them in all but RPBE, and was a further 0.05 to 0.36 eV uphill (2% to 13% of the error). In rev-vdW-DF2, 93 differences between them of over 0.3 eV (5.1 on average) were 15% off, and 95% had the right sign. So rev-vdW-DF2 missed our pass mark (0.5 eV and 15%). For 3 that burn two precursors' ligands, the mean absolute error was 5.53 eV (8.9% of the mean size) in rev-vdW-DF2, 4.46 (7.1%) in r²SCAN+rVV10, 5.67 (9.1%) in optB88-vdW and 4.88 (7.8%) in RPBE. So rev-vdW-DF2 missed our pass mark (the same).", "Against 15 barriers of small molecules on Ru, Rh, Ir and NiAl, derived from measurements (three are those of functionals that match molecular beams, one of them RPBE), the mean absolute error was 0.41 eV (46% of the mean size) in rev-vdW-DF2, 0.50 (55%) in r²SCAN+rVV10, 0.35 (39%) in optB88-vdW and 0.16 (18%) in RPBE. On average rev-vdW-DF2 put the 7 from the gas 0.56 eV (77%) too low, the 5 splittings on the surface 0.29 eV (31%) too low and the 3 recombinations 0.28 eV (22%) too high. In rev-vdW-DF2, 29 differences between them of over 0.2 eV (0.87 on average) were 58% off, and 86% had the right sign. So rev-vdW-DF2 missed our pass mark (0.2 eV and 25%, with differences under 50% off and 85% right in sign). RPBE met it. Trends between faces are barely tested. No measured case had a halogen, a precursor or a large ligand, or was on Mo or a silicide.", "Against 9 binding energies of H, O and small molecules on Ru, Rh and Ir, derived from measurements, the mean absolute error was 0.33 eV (29% of the mean size) in rev-vdW-DF2, 0.49 (43%) in r²SCAN+rVV10, 0.33 (29%) in optB88-vdW and 0.29 (25%) in RPBE. In rev-vdW-DF2, all of them were too strong. RPBE's error is mostly that of NH₃ and two alkanes, which it binds too weakly or not at all. In rev-vdW-DF2, 7 differences between them of over 0.2 eV (0.61 on average) were 25% off, and 100% had the right sign. So rev-vdW-DF2 missed our pass mark (0.2 eV and 25%, with differences under 50% off and 85% right in sign). Trends between faces are barely tested. No measured case had a halogen, a precursor or a large ligand, or was on Mo or a compound."], "this_network": {"fragments": 95, "steps": {"with a saddle": 126, "with no saddle on their lowest proposed path": 2, "with an estimated top": 3, "dropped, since a fragment of theirs falls apart by itself": 1}, "layers": 18}, "how_steps_are_given": "Each functional's list is the reaction energy and the barrier (electronic, in eV), and log10 of the rate constant per second at 200, 300 and 400 °C. All are for the bare face, and count from reactants that lie apart, so crowding changes them. A rate is the constant times each reactant's coverage, and a landing's is for one site at its dose's pressure. The bonds and the prefactor are rev-vdW-DF2's, and the prefactor goes with the electronic barrier at 300 °C. The lists of fastest steps rank only scissions, chosen transfers and desorption, and not additions or most other reverse steps, which may be faster.", "cycle": {"simulation": "rev-vdW-DF2's at 375 °C", "outcome": "self-limited growth, off the film's composition, with solid C favoured", "its last cycle's balance for each Ni atom, to two figures, without traces but with side reactions, which an endless supply of gas can make huge": "Ni(iPr-dad)2(g) + 0.38 Si2Cl6(g) → 0.079 Ni3Si2(s) + 0.16 Ni2Si(s) + 0.44 NiSi(s) + 1.7 CH3C(CH2)NH2(g) + 1.9 CH2CNH(g) + 2.2 C2H4(g) + 1.1 C2H2(g) + 0.42 HCN(g) + 0.25 H2(g) + 0.092 CH3(g) + 2.3 HCl(g)", "route": "One closed route along that cycle's net flows, for one unit of NiSi. Others run beside it, so its net reaction needn't be the balance.", "net": {"reaction": "Ni(iPr-dad)2(g) + 1/2 Si2Cl6(g) + 3/2 H2(g) → NiSi(s) + 2 CH3C(CH2)NH2(g) + 2 CH2CNH(g) + 3 C2H4(g) + 3 HCl(g)", "electronic energy, and free energy at 200, 300 and 400 °C with each gas at 1 bar, in eV": {"rev-vdW-DF2": [7.57, 1.09, -0.14, -1.36], "r²SCAN+rVV10": [8.12, 1.64, 0.4, -0.81], "optB88-vdW": [7.86, 1.38, 0.15, -1.07], "RPBE": [4.99, -1.49, -2.72, -3.94]}, "agreement": "The functionals disagree on the sign at 300 °C, where they differ by up to 3.12 eV, or 366% of its mean size.", "by_other_methods": {"about": "Enthalpy at 298 K, partly from measurement. The gases and the solid's free atoms are in each method, in Gaussians, with rev-vdW-DF2's vibrations. The atoms condense by their elements' measured enthalpies of sublimation (CRC Handbook, 2000), and a compound forms from its elements in rev-vdW-DF2. It has no spin–orbit coupling, whose lowering of a heavy atom would put deposition further downhill. No rate or simulation uses it. Against the tabulated enthalpies of 12 reductions of gaseous halides and oxides by H₂, the mean absolute error was 0.46 eV (20% of the mean size) in ωB97M-V, 0.55 (23%) in ωB97M(2) and 0.35 (15%) in CCSD(T). So ωB97M-V missed our pass mark (0.5 eV and 15%). On the 26 reactions by which the slabs' methods were checked, the mean absolute error was 0.72 eV (21% of the mean size) in ωB97M-V, 0.85 (25%) in ωB97M(2) and 0.32 (9.4%) in CCSD(T). On the 3 that burn ligands, the mean absolute error was 1.68 eV (2.7% of the mean size) in ωB97M-V, 1.68 (2.7%) in ωB97M(2) and 0.32 (2.1%) in CCSD(T) (on the 1 that gave a value). No scored case had Rh or Ir. The double hybrid ωB97M(2) can break down on Ni and Co complexes: it gives 4.0 eV for Ni(CO)4 → Ni + 4 CO, over twice CCSD(T)'s 1.9. No scored case had Co.", "enthalpy_at_25_°C_eV": {"ωB97M-V": 6.4, "ωB97M(2)": 7.09}}}, "doses": [{"dose": "Ni(iPr-dad)2", "sum": "NiSi(s) + Ni(iPr-dad)2(g) → Ni2Si(s) + 2 CH3C(CH2)NH2(g) + 2 CH2CNH(g) + 3 C2H4(g)", "steps": [{"step": "Ni(iPr-dad)2(g) → Ni(iPr-dad)2*", "rev-vdW-DF2": [-1.28, 0.0, 3.6, 3.6, 3.6], "r²SCAN+rVV10": [-1.39, 0.0, 3.6, 3.6, 3.6], "optB88-vdW": [-1.49, 0.0, 3.6, 3.6, 3.6], "RPBE": [0.45, 0.45, -7.7, -6.6, -5.9]}, {"step": "Ni(iPr-dad)2* → Ni(iPr-dad)* + iPr-dad*", "note": "Its top isn't a converged saddle, but is held where a learned potential's was.", "rev-vdW-DF2": [-3.21, 0.69, 5.2, 6.5, 7.4], "r²SCAN+rVV10": [-3.64, 0.8, 4.0, 5.5, 6.6], "optB88-vdW": [-3.08, 0.62, 6.0, 7.1, 7.9], "RPBE": [-2.38, 0.96, 2.4, 4.2, 5.4], "log10_prefactor": 12.6}, {"step": "Ni(iPr-dad)* → Ni* + iPr-dad*", "rev-vdW-DF2": [-0.31, 0.65, 5.8, 7.0, 7.8], "r²SCAN+rVV10": [-0.31, 0.77, 4.5, 5.9, 6.9], "optB88-vdW": [-0.37, 0.61, 6.3, 7.4, 8.1], "RPBE": [-0.56, 0.46, 7.9, 8.7, 9.3], "bonds_at_the_saddle": "Ni–N 2.71 Å", "log10_prefactor": 12.7}, {"step": "iPr-dad* → CH3CH(CH3)NCHCNCH(CH3)CH3* + H*", "times": "2", "rev-vdW-DF2": [0.47, 1.18, 2.1, 4.0, 5.3], "r²SCAN+rVV10": [0.42, 1.18, 2.1, 4.0, 5.4], "optB88-vdW": [0.55, 1.3, 0.8, 2.9, 4.4], "RPBE": [0.62, 1.32, 0.6, 2.7, 4.3], "bonds_at_the_saddle": "C–H 1.48 Å", "log10_prefactor": 14.4}, {"step": "CH3CH(CH3)NCHCNCH(CH3)CH3* → CH3CH(CH3)NCHCNC(CH3)CH3* + H*", "times": "2", "rev-vdW-DF2": [0.33, 0.66, 7.3, 8.3, 9.0], "r²SCAN+rVV10": [0.28, 0.67, 7.3, 8.3, 9.0], "optB88-vdW": [0.33, 0.69, 7.0, 8.0, 8.8], "RPBE": [0.43, 0.74, 6.5, 7.6, 8.4], "bonds_at_the_saddle": "C–H 1.66 Å", "log10_prefactor": 14.1}, {"step": "CH3CH(CH3)NCHCNC(CH3)CH3* → CH3CH(CH3)NCHCNC(CH2)CH3* + H*", "times": "2", "rev-vdW-DF2": [-0.1, 0.8, 6.6, 7.9, 8.8], "r²SCAN+rVV10": [-0.3, 0.8, 6.6, 7.9, 8.8], "optB88-vdW": [-0.14, 0.8, 6.6, 7.8, 8.8], "RPBE": [-0.14, 0.78, 6.8, 8.0, 8.9], "bonds_at_the_saddle": "C–H 1.56 Å", "log10_prefactor": 14.9}, {"step": "CH3CH(CH3)NCHCNC(CH2)CH3* → CH3CH(CH3)NCHC* + CH3C(CH2)N*", "times": "2", "rev-vdW-DF2": [-0.04, 1.01, 2.7, 4.5, 5.8], "r²SCAN+rVV10": [0.01, 1.08, 1.9, 3.9, 5.2], "optB88-vdW": [-0.08, 0.98, 3.0, 4.7, 6.0], "RPBE": [-0.1, 1.05, 2.3, 4.1, 5.5], "bonds_at_the_saddle": "N–C 1.99 Å", "log10_prefactor": 13.4}, {"step": "CH3CH(CH3)NCHC* → CH3C(CH3)NCHC* + H*", "times": "2", "rev-vdW-DF2": [0.86, 1.31, 0.4, 2.5, 4.1], "r²SCAN+rVV10": [0.79, 1.34, 0.1, 2.3, 3.8], "optB88-vdW": [0.87, 1.34, 0.1, 2.3, 3.8], "RPBE": [0.88, 1.49, -1.5, 1.0, 2.7], "bonds_at_the_saddle": "C–H 1.78 Å", "log10_prefactor": 14.1}, {"step": "CH3C(CH3)NCHC* → CH3C(CH2)NCHC* + H*", "times": "2", "rev-vdW-DF2": [0.01, 0.57, 7.3, 8.1, 8.7], "r²SCAN+rVV10": [-0.08, 0.56, 7.5, 8.3, 8.8], "optB88-vdW": [-0.02, 0.58, 7.3, 8.1, 8.7], "RPBE": [0.2, 0.71, 5.9, 6.9, 7.7], "bonds_at_the_saddle": "C–H 1.61 Å", "log10_prefactor": 13.2}, {"step": "CH3C(CH2)NCHC* → CH2C(CH2)NCHC* + H*", "times": "2", "rev-vdW-DF2": [-0.27, 0.67, 6.4, 7.4, 8.1], "r²SCAN+rVV10": [-0.43, 0.65, 6.7, 7.6, 8.3], "optB88-vdW": [-0.26, 0.71, 6.0, 7.1, 7.9], "RPBE": [-0.14, 0.83, 4.7, 6.0, 7.0], "bonds_at_the_saddle": "C–H 1.65 Å", "log10_prefactor": 13.3}, {"step": "CH2C(CH2)NCHC* → CH2C(CH2)N* + CHC*", "times": "2", "rev-vdW-DF2": [0.5, 1.46, -0.8, 1.8, 3.7], "r²SCAN+rVV10": [0.45, 1.45, -0.7, 1.9, 3.8], "optB88-vdW": [0.41, 1.36, 0.3, 2.7, 4.5], "RPBE": [0.34, 1.43, -0.5, 2.1, 3.9], "bonds_at_the_saddle": "C–N 2.22 Å", "log10_prefactor": 14.7}, {"step": "CH2C(CH2)N* → CH2CN* + CH2*", "times": "2", "rev-vdW-DF2": [1.21, 1.84, -5.5, -2.2, 0.2], "r²SCAN+rVV10": [1.29, 1.87, -5.9, -2.5, -0.1], "optB88-vdW": [1.2, 1.89, -6.0, -2.6, -0.2], "RPBE": [1.1, 1.9, -6.2, -2.7, -0.3], "bonds_at_the_saddle": "C–C 2.23 Å", "log10_prefactor": 14.0}, {"step": "CH3C(CH2)N* + H* → CH3C(CH2)NH*", "times": "2", "rev-vdW-DF2": [-0.18, 1.08, 2.1, 4.0, 5.4], "r²SCAN+rVV10": [-0.07, 1.23, 0.6, 2.8, 4.3], "optB88-vdW": [-0.14, 1.14, 1.6, 3.6, 5.0], "RPBE": [-0.31, 1.14, 1.5, 3.5, 4.9], "bonds_at_the_saddle": "N–H 1.50 Å", "log10_prefactor": 13.6}, {"step": "CH3C(CH2)NH* + H* → CH3C(CH2)NH2*", "times": "2", "rev-vdW-DF2": [0.32, 0.94, 3.6, 5.3, 6.5], "r²SCAN+rVV10": [0.39, 1.0, 3.0, 4.8, 6.0], "optB88-vdW": [0.38, 0.97, 3.3, 5.1, 6.3], "RPBE": [0.25, 0.87, 4.4, 5.9, 7.0], "bonds_at_the_saddle": "N–H 1.49 Å", "log10_prefactor": 13.6}, {"step": "CH3C(CH2)NH2* → CH3C(CH2)NH2(g)", "times": "2", "rev-vdW-DF2": [1.14, 1.14, 5.7, 7.7, 9.0], "r²SCAN+rVV10": [1.33, 1.33, 3.7, 6.0, 7.6], "optB88-vdW": [1.15, 1.15, 5.6, 7.6, 8.9], "RPBE": [0.35, 0.35, 13.0, 13.1, 13.1], "log10_prefactor": 17.7}, {"step": "CH2CN* + H* → CH2CNH*", "times": "2", "rev-vdW-DF2": [-0.42, 1.15, 1.0, 3.0, 4.4], "r²SCAN+rVV10": [-0.38, 1.33, -0.9, 1.4, 3.1], "optB88-vdW": [-0.31, 1.21, 0.3, 2.4, 4.0], "RPBE": [-0.18, 1.32, -0.9, 1.5, 3.1], "bonds_at_the_saddle": "N–H 1.49 Å", "log10_prefactor": 13.1}, {"step": "CH2CNH* → CH2CNH(g)", "times": "2", "rev-vdW-DF2": [2.02, 2.02, -2.1, 1.5, 4.0], "r²SCAN+rVV10": [2.26, 2.26, -4.6, -0.6, 2.3], "optB88-vdW": [1.98, 1.98, -1.7, 1.8, 4.3], "RPBE": [1.14, 1.14, 7.4, 9.3, 10.7], "log10_prefactor": 19.3}, {"step": "CHC* + H* → C2H2*", "times": "2", "rev-vdW-DF2": [-0.86, 0.69, 6.3, 7.4, 8.3], "r²SCAN+rVV10": [-0.88, 0.79, 5.2, 6.6, 7.5], "optB88-vdW": [-0.81, 0.75, 5.6, 6.9, 7.8], "RPBE": [-0.79, 0.72, 5.9, 7.1, 8.0], "bonds_at_the_saddle": "C–H 1.50 Å", "log10_prefactor": 13.5}, {"step": "C2H2* + H* → CH2CH*", "times": "2", "rev-vdW-DF2": [-0.37, 1.01, 3.2, 5.0, 6.2], "r²SCAN+rVV10": [-0.29, 1.2, 1.1, 3.3, 4.8], "optB88-vdW": [-0.42, 3.0, 4.8, 6.0], "RPBE": [-0.61, 1.0, 3.3, 5.0, 6.3], "bonds_at_the_saddle": "C–H 1.81 Å", "log10_prefactor": 13.8}, {"step": "CH2CH* + H* → C2H4*", "times": "2", "rev-vdW-DF2": [-0.43, 0.95, 2.3, 3.9, 5.1], "r²SCAN+rVV10": [-0.36, 1.05, 1.2, 3.0, 4.3], "optB88-vdW": [-0.38, 1.08, 0.9, 2.8, 4.1], "RPBE": [-0.35, 1.18, -0.2, 1.9, 3.3], "bonds_at_the_saddle": "C–H 1.72 Å", "log10_prefactor": 12.3}, {"step": "2 CH2* → C2H4*", "rev-vdW-DF2": [-0.92, 0.74, 4.8, 6.2, 7.2], "r²SCAN+rVV10": [-0.96, 0.72, 5.0, 6.4, 7.4], "optB88-vdW": [-0.93, 0.76, 4.7, 6.1, 7.1], "RPBE": [-1.06, 0.73, 4.9, 6.3, 7.3], "bonds_at_the_saddle": "C–C 2.28 Å", "log10_prefactor": 12.8}, {"step": "C2H4* → C2H4(g)", "times": "3", "rev-vdW-DF2": [1.13, 1.13, 5.5, 7.4, 8.8], "r²SCAN+rVV10": [1.31, 1.31, 3.6, 5.9, 7.5], "optB88-vdW": [1.15, 1.15, 5.3, 7.3, 8.7], "RPBE": [0.57, 0.57, 11.5, 12.4, 13.0], "log10_prefactor": 17.4}, {"step": "Ni* → Ni(s)", "reaction_energy_eV": {"rev-vdW-DF2": 0.28, "r²SCAN+rVV10": 0.28, "optB88-vdW": 0.23, "RPBE": 0.4}}, {"step": "2 NiSi(s) → Ni2Si(s) + Si*", "times": "1/2", "reaction_energy_eV": {"rev-vdW-DF2": 0.47, "r²SCAN+rVV10": 0.53, "optB88-vdW": 0.39, "RPBE": 0.33}}, {"step": "1/2 Ni(s) + Si* → 1/2 NiSi2(s)", "times": "2", "reaction_energy_eV": {"rev-vdW-DF2": -0.59, "r²SCAN+rVV10": -0.73, "optB88-vdW": -0.47, "RPBE": -0.49}}, {"step": "2/3 NiSi2(s) → 1/3 Ni2Si(s) + Si*", "times": "3/2", "reaction_energy_eV": {"rev-vdW-DF2": 0.22, "r²SCAN+rVV10": 0.38, "optB88-vdW": 0.13, "RPBE": 0.14}}]}, {"dose": "Si2Cl6", "sum": "Ni2Si(s) + 1/2 Si2Cl6(g) → 2 NiSi(s) + 3 Cl*", "steps": [{"step": "Si2Cl6(g) → Si2Cl6*", "times": "1/2", "rev-vdW-DF2": [-0.49, 0.0, 4.7, 4.6, 4.2], "r²SCAN+rVV10": [-0.51, 0.0, 4.7, 4.7, 4.3], "optB88-vdW": [-0.65, 0.0, 4.7, 4.7, 4.6], "RPBE": [0.38, 0.38, -4.0, -3.1, -2.4]}, {"step": "Si2Cl6* → SiCl2SiCl3* + Cl*", "times": "1/2", "rev-vdW-DF2": [-1.06, 5.7, 6.9, 7.7], "r²SCAN+rVV10": [-1.15, 0.8, 3.9, 5.4, 6.4], "optB88-vdW": [-1.06, 0.64, 5.6, 6.8, 7.6], "RPBE": [-0.78, 1.09, 0.8, 2.8, 4.2], "bonds_at_the_saddle": "Si–Cl 2.16 Å", "log10_prefactor": 12.4}, {"step": "SiCl2SiCl3* → SiCl3* + SiCl2*", "times": "1/2", "note": "In DFT further bonds parted beyond its top.", "rev-vdW-DF2": [-0.27, 0.56, 6.9, 7.9, 8.6], "r²SCAN+rVV10": [-0.26, 0.72, 5.2, 6.5, 7.5], "optB88-vdW": [-0.24, 0.57, 6.8, 7.8, 8.6], "RPBE": [-0.17, 0.89, 3.4, 5.0, 6.2], "bonds_at_the_saddle": "Si–Si 2.88 Å", "log10_prefactor": 12.9}, {"step": "SiCl3* → SiCl2* + Cl*", "times": "1/2", "rev-vdW-DF2": [0.07, 0.85, 3.6, 5.1, 6.2], "r²SCAN+rVV10": [0.15, 1.01, 1.8, 3.7, 5.0], "optB88-vdW": [0.09, 0.93, 2.7, 4.4, 5.6], "RPBE": [0.03, 1.05, 1.4, 3.3, 4.7], "bonds_at_the_saddle": "Si–Cl 2.32 Å", "log10_prefactor": 12.6}, {"step": "SiCl2* → SiCl* + Cl*", "rev-vdW-DF2": [-0.21, 0.19, 10.7, 11.0, 11.2], "r²SCAN+rVV10": [-0.26, 0.22, 10.4, 10.8, 11.0], "optB88-vdW": [-0.19, 0.22, 10.3, 10.7, 11.0], "RPBE": [-0.19, 0.22, 10.3, 10.7, 11.0], "bonds_at_the_saddle": "Si–Cl 2.41 Å", "log10_prefactor": 12.7}, {"step": "SiCl* → Cl* + Si*", "rev-vdW-DF2": [-0.56, 0.34, 9.0, 9.7, 10.1], "r²SCAN+rVV10": [-0.58, 0.38, 8.5, 9.2, 9.7], "optB88-vdW": [-0.59, 0.35, 8.9, 9.5, 10.0], "RPBE": [-0.55, 0.43, 8.1, 8.9, 9.4], "bonds_at_the_saddle": "Si–Cl 3.57 Å", "log10_prefactor": 12.6}, {"step": "Ni2Si(s) + Si* → 2 NiSi(s)", "reaction_energy_eV": {"rev-vdW-DF2": -0.47, "r²SCAN+rVV10": -0.53, "optB88-vdW": -0.39, "RPBE": -0.33}}]}, {"dose": "H2", "sum": "3/2 H2(g) + 3 Cl* → 3 HCl(g)", "steps": [{"step": "H2(g) → H2*", "times": "3/2", "rev-vdW-DF2": [-0.05, 0.0, 5.8, 5.7, 5.7], "r²SCAN+rVV10": [-0.04, 0.0, 5.8, 5.7, 5.7], "optB88-vdW": [-0.06, 0.0, 5.8, 5.7, 5.7], "RPBE": [0.02, 0.02, 5.8, 5.7, 5.7]}, {"step": "H2* → 2 H*", "times": "3/2", "rev-vdW-DF2": [-0.52, 0.8, 1.8, 3.0, 3.9], "r²SCAN+rVV10": [-0.79, 0.79, 1.9, 3.2, 4.0], "optB88-vdW": [-0.54, 0.83, 1.5, 2.8, 3.7], "RPBE": [-0.45, 0.91, 0.6, 2.1, 3.1], "bonds_at_the_saddle": "H–H 1.08 Å", "log10_prefactor": 10.1}, {"step": "Cl* + H* → HCl*", "times": "3", "rev-vdW-DF2": [1.38, 1.63, -3.2, -0.4, 1.7], "r²SCAN+rVV10": [1.62, 1.89, -6.0, -2.6, -0.3], "optB88-vdW": [1.44, 1.69, -3.9, -0.9, 1.2], "RPBE": [1.24, 1.66, -3.6, -0.6, 1.4], "bonds_at_the_saddle": "Cl–H 1.53 Å", "log10_prefactor": 14.0}, {"step": "HCl* → HCl(g)", "times": "3", "rev-vdW-DF2": [0.2, 0.2, 12.0, 12.2, 12.3], "r²SCAN+rVV10": [0.2, 0.2, 12.0, 12.2, 12.3], "optB88-vdW": [0.23, 0.23, 11.7, 11.9, 12.1], "RPBE": [-0.01, 0.0, 13.0, 13.1, 13.1], "log10_prefactor": 13.9}]}]}, "competing_reactions": {"fastest_steps_of_each_reactant_and_ligand": {"Ni(iPr-dad)2*": [{"step": "Ni(iPr-dad)2* → Ni(iPr-dad)2(g)", "rev-vdW-DF2": [1.28, 1.28, 5.9, 8.1, 9.6], "r²SCAN+rVV10": [1.39, 1.39, 4.7, 7.1, 8.8], "optB88-vdW": [1.49, 1.49, 3.6, 6.2, 8.0], "RPBE": [-0.45, 0.0, 13.0, 13.1, 13.1], "log10_prefactor": 19.3}, {"step": "Ni(iPr-dad)2* → Ni(iPr-dad)* + iPr-dad*", "values": "as above"}, {"step": "Ni(iPr-dad)2* → Ni(CH3CH(CH3)NCHCNCH(CH3)CH3)(iPr-dad)* + H*", "rev-vdW-DF2": [-2.12, 1.25, 1.0, 3.1, 4.5], "r²SCAN+rVV10": [-2.51, 1.27, 0.9, 2.9, 4.4], "optB88-vdW": [-2.08, 1.31, 0.4, 2.6, 4.1], "RPBE": [-1.0, 1.23, 1.2, 3.2, 4.7], "bonds_at_the_saddle": "C–H 1.60 Å", "log10_prefactor": 14.1}], "Si2Cl6*": [{"step": "Si2Cl6* → Si2Cl6(g)", "rev-vdW-DF2": [0.49, 0.49, 12.4, 13.1, 13.1], "r²SCAN+rVV10": [0.51, 0.51, 12.2, 13.0, 13.1], "optB88-vdW": [0.65, 0.65, 10.7, 11.7, 12.4], "RPBE": [-0.38, 0.0, 13.0, 13.1, 13.1], "log10_prefactor": 17.4}, {"step": "Si2Cl6* → SiCl2SiCl3* + Cl*", "values": "as above"}, {"step": "Si2Cl6* → 2 SiCl3*", "note": "Its top isn't a converged saddle, but is held where a learned potential's was.", "rev-vdW-DF2": [-1.41, 2.0, 3.9, 5.2], "r²SCAN+rVV10": [-1.57, 1.26, -0.4, 1.9, 3.5], "optB88-vdW": [-1.39, 1.04, 1.9, 3.8, 5.1], "RPBE": [-0.98, 1.57, -3.8, -0.9, 1.2], "log10_prefactor": 12.9}], "H2*": [{"step": "H2* → H2(g)", "rev-vdW-DF2": [0.05, 0.05, 11.3, 11.2, 11.1], "r²SCAN+rVV10": [0.04, 0.04, 11.4, 11.3, 11.2], "optB88-vdW": [0.06, 0.06, 11.1, 11.1, 11.0], "RPBE": [-0.02, 0.0, 12.0, 11.8, 11.6], "log10_prefactor": 11.6}, {"step": "H2* → 2 H*", "values": "as above"}], "iPr-dad*": [{"step": "iPr-dad* → CH3CH(CH3)NCHCNCH(CH3)CH3* + H*", "values": "as above"}, {"step": "iPr-dad* → CH3CH(CH3)NCHCH* + CH3CH(CH3)N*", "rev-vdW-DF2": [0.41, 1.45, -2.2, 0.3, 2.2], "r²SCAN+rVV10": [0.54, 1.55, -3.3, -0.6, 1.4], "optB88-vdW": [0.35, 1.46, -2.3, 0.3, 2.1], "RPBE": [0.41, 1.61, -4.0, -1.1, 0.9], "bonds_at_the_saddle": "C–N 2.00 Å", "log10_prefactor": 13.1}, {"step": "iPr-dad* → iPr-dad(g)", "rev-vdW-DF2": [2.68, 2.68, -8.4, -3.6, -0.2], "r²SCAN+rVV10": [2.99, 2.99, -11.7, -6.3, -2.6], "optB88-vdW": [2.84, 2.84, -10.0, -5.0, -1.4], "RPBE": [0.89, 0.89, 10.7, 12.1, 13.1], "log10_prefactor": 20.0}]}, "the_precursor_alone": {"about": "One dose and purge of the precursor on the clean face at 400 °C, in rev-vdW-DF2's simulation.", "gases_given_off_less_taken_up_per_nm2": {"H2(g)": 2.1, "C2H4(g)": 1.6, "CH3C(CH2)NH2(g)": 1.5, "C2H2(g)": 1.0, "Ni(iPr-dad)2(g)": -1.0, "CH2CNH(g)": 0.98, "HCN(g)": 0.31}, "left_on_each_nm2": {"Si*": 1.5, "CH2C(CH2)N*": 1.1, "CH3*": 0.68, "CHCN*": 0.24}, "one_of_its_routes": "NiSi2(s) + Ni(iPr-dad)2(g) → 2 NiSi(s) + 2 CH3C(CH2)NH2(g) + 2 CH2C(CH2)N* + 2 C2H2(g) + 3 H2(g)", "steps": [{"step": "Ni(iPr-dad)2(g) → Ni(iPr-dad)2*", "values": "as above"}, {"step": "Ni(iPr-dad)2* → Ni(iPr-dad)* + iPr-dad*", "values": "as above"}, {"step": "Ni(iPr-dad)* → Ni* + iPr-dad*", "values": "as above"}, {"step": "iPr-dad* → CH3CH(CH3)NCHCNCH(CH3)CH3* + H*", "times": "2", "values": "as above"}, {"step": "CH3CH(CH3)NCHCNCH(CH3)CH3* → CH3CH(CH3)NCHCNC(CH3)CH3* + H*", "times": "2", "values": "as above"}, {"step": "CH3CH(CH3)NCHCNC(CH3)CH3* → CH3CH(CH3)NCHCNC(CH2)CH3* + H*", "times": "2", "values": "as above"}, {"step": "CH3CH(CH3)NCHCNC(CH2)CH3* → CH3CH(CH3)NCHC* + CH3C(CH2)N*", "times": "2", "values": "as above"}, {"step": "CH3CH(CH3)NCHC* → CH3C(CH3)NCHC* + H*", "times": "2", "values": "as above"}, {"step": "CH3C(CH3)NCHC* → CH3C(CH2)NCHC* + H*", "times": "2", "values": "as above"}, {"step": "CH3C(CH2)NCHC* → CH2C(CH2)NCHC* + H*", "times": "2", "values": "as above"}, {"step": "CH2C(CH2)NCHC* → CH2C(CH2)N* + CHC*", "times": "2", "values": "as above"}, {"step": "CH3C(CH2)N* + H* → CH3C(CH2)NH*", "times": "2", "values": "as above"}, {"step": "CH3C(CH2)NH* + H* → CH3C(CH2)NH2*", "times": "2", "values": "as above"}, {"step": "CH3C(CH2)NH2* → CH3C(CH2)NH2(g)", "times": "2", "values": "as above"}, {"step": "CHC* + H* → C2H2*", "times": "2", "values": "as above"}, {"step": "C2H2* → C2H2(g)", "times": "2", "rev-vdW-DF2": [1.91, 1.91, -2.3, 1.1, 3.5], "r²SCAN+rVV10": [2.12, 2.12, -4.6, -0.8, 1.9], "optB88-vdW": [1.86, 1.86, -1.7, 1.6, 3.9], "RPBE": [1.28, 1.28, 4.4, 6.7, 8.2], "log10_prefactor": 17.9}, {"step": "2 H* → H2*", "times": "3", "rev-vdW-DF2": [0.52, 1.32, 0.0, 2.3, 3.9], "r²SCAN+rVV10": [0.79, 1.58, -2.8, 0.0, 1.9], "optB88-vdW": [0.54, 1.36, -0.5, 1.9, 3.5], "RPBE": [0.45, 1.36, -0.5, 1.9, 3.5], "bonds_at_the_saddle": "H–H 1.08 Å", "log10_prefactor": 13.9}, {"step": "H2* → H2(g)", "times": "3", "values": "as above"}, {"step": "Ni* → Ni(s)", "values": "as above"}, {"step": "NiSi2(s) → NiSi(s) + Si*", "times": "2", "reaction_energy_eV": {"rev-vdW-DF2": 0.1, "r²SCAN+rVV10": 0.3, "optB88-vdW": -0.01, "RPBE": 0.04}}, {"step": "1/2 Ni(s) + Si* → 1/2 NiSi2(s)", "times": "2", "values": "as above"}]}, "by_thermodynamics": {"about": "Each reactant's most favourable overall reaction by itself or with the film, whatever its rate, among the calculated solids and this network's gases, by rev-vdW-DF2's free energy at 300 °C.", "Ni(iPr-dad)2": {"reaction": "20 NiSi2(s) + Ni(iPr-dad)2(g) → Si3N4(s) + 21 NiSi(s) + 16 SiC(s) + 16 H2(g)", "electronic energy, and free energy at 200, 300 and 400 °C with each gas at 1 bar, in eV": {"rev-vdW-DF2": [-14.26, -24.87, -26.33, -27.83], "r²SCAN+rVV10": [-13.74, -24.35, -25.81, -27.31], "optB88-vdW": [-16.44, -27.04, -28.51, -30.01], "RPBE": [-8.1, -18.71, -20.17, -21.67]}, "agreement": "The functionals agree on the sign at 300 °C, where they differ by up to 8.34 eV, or 33% of its mean size."}, "Si2Cl6": {"reaction": "Si2Cl6(g) → 1/2 Si(s) + 3/2 SiCl4(g)", "electronic energy, and free energy at 200, 300 and 400 °C with each gas at 1 bar, in eV": {"rev-vdW-DF2": [-0.11, -0.37, -0.41, -0.46], "r²SCAN+rVV10": [-0.16, -0.42, -0.46, -0.51], "optB88-vdW": [-0.07, -0.33, -0.38, -0.42], "RPBE": [-0.11, -0.38, -0.42, -0.47]}, "agreement": "The functionals agree on the sign at 300 °C, where they differ by up to 0.08 eV, or 19% of its mean size."}, "H2": "none"}, "decomposition_in_the_gas": {"method": "Single points in Gaussian bases in our DFT code, on PBE0-D3(BJ) structures, for the single steps that a search with the learned potential OrbMol-v2 found likeliest. Saddles have transition-state theory's rates, and bonds that break without one a ceiling, from rejoining at every collision. The rates are for 10 Pa of the vapour in 100 Pa of N2, and are forward ones alone, so less is lost where the products rejoin. Surfaces, chains and routes of several steps aren't counted, and can be far faster. Against 5 measured rates of silanes' and aluminium alkyls' eliminations at high pressure, the rates were off by a mean factor of 18.1 in ωB97M-V, 19.8 in PBE0-D3(BJ) and 86.0 in r²SCAN-D4. As free-energy barriers, in ωB97M-V, 8 differences between them of over 0.2 eV (0.68 on average) were 29% off, and 100% had the right sign. So ωB97M-V missed our pass mark (tenfold, with differences under 50% off and 85% right in sign). No transition metal's rate was checked, nor the slowing at low pressure. These rates aren't in the simulation.", "Ni(iPr-dad)2": {"fastest_at_400_°C": "Ni(iPr-dad)2 → Ni(iPr-dad) + iPr-dad", "doubts": ["Some of these results are doubtful; see the notes after them."], "log10 of a ceiling on the calculated channels' forward rate per second at 200, 300 and 400 °C": {"ωB97M-V": [-4.8, -0.2, 3.0], "PBE0-D3(BJ)": [-4.6, -0.4, 2.6], "r²SCAN-D4": [-3.1, 0.8, 3.5], "ωB97M(2)": [-3.0, 1.3, 4.3]}, "notes_on_the_results": {"doubts": ["The fastest channel, Ni(iPr-dad)2 → Ni(iPr-dad) + iPr-dad, needs a change of spin, so its real rate may be lower by many powers of ten."]}}, "Si2Cl6": {"fastest_at_400_°C": "Si2Cl6 → SiCl4 + SiCl2", "log10 of the calculated channels' forward rate per second at 200, 300 and 400 °C": {"ωB97M-V": [-7.2, -3.5, -1.0], "PBE0-D3(BJ)": [-7.7, -3.9, -1.3], "r²SCAN-D4": [-7.7, -4.0, -1.3], "ωB97M(2)": [-8.3, -4.4, -1.7], "CCSD(T)": [-8.8, -4.8, -2.1]}}, "H2": {"fastest_at_400_°C": "H2 → 2 H", "log10 of a ceiling on the calculated channels' forward rate per second at 200, 300 and 400 °C": {"ωB97M-V": [-39.8, -31.6, -25.8], "PBE0-D3(BJ)": [-38.0, -30.1, -24.5], "r²SCAN-D4": [-39.4, -31.3, -25.6], "ωB97M(2)": [-39.8, -31.6, -25.8], "CCSD(T)": [-40.2, -31.9, -26.1]}}}}, "simulated_growth": {"about": "Simulated every 25 °C. Growth is the metal's atoms a nm² in the last cycle, and counts from 0.15. It's unlimited, as in chemical vapour deposition, if it's over 30 or if a dose of the precursor by itself still deposits over a quarter as much after 200 to 1,900 s of it, on the shared steps, which lack any traps or routes that this cycle's add. That deposit may then still be changing, by tenfold or more. What one reactant deposits otherwise is named at about that share, and etching is a net loss of the metal. Such rates assume an endless supply of gas. Self-limited growth needn't be saturated, since the cycle may clear the residues that stop a reactant by itself. A window is where growth is self-limited, the metal's share of the deposit is within 9 at.% of the film's, the precursor doesn't go on depositing with its residues, and no foreign solid is named. One is named only if it's favoured at the end of every dose (in unlimited growth, of the precursor's), among the elements and the incomplete set of compounds, nearly all binary, that were calculated. The face also has to hold over one atom a nm² of each of its foreign elements, even if only in whole ligands, so a solid may be favoured within a window too. Of several, the one that gains most for each of its atoms is named, though another may be more stable. All four functionals put every checked deposition from a halide, a carbonyl or RuO4 too far uphill, by about half of its enthalpy's mean size, so a lack of growth, or etching, may be false even where they agree.", "doubt": "Any metal from the precursor by itself grows at this compound face's rates, though it would soon cover the face, so such growth may be false. The precursor's carbon has no sink in the model's main runs, so any that stays shuts the face, and limits the growth by assumption. A lack of deposition by the precursor alone, or a window's upper end, is therefore no sign that it's stable. In the other limit, if its carbon can also become graphite with no barrier, which may be too easy, the precursor alone first goes on depositing at 400 °C in rev-vdW-DF2. Only bare C atoms and chains become graphite, so any other fragments can jam the face, and delay that by over 100 K.", "rev-vdW-DF2": {"outcomes": {"50 to 150 °C": "no growth of NiSi2", "175 °C": "no growth of NiSi2, with solid C favoured", "200 °C": "no growth of NiSi2, with solid SiC favoured", "225 to 325 °C": "no growth of NiSi2, with solid C favoured", "350 to 375 °C": "self-limited growth, off the film's composition, with solid C favoured", "400 to 600 °C": "unlimited growth, off the film's composition, with solid C favoured", "625 to 650 °C": "unlimited growth, off the film's composition"}, "°C": [100, 150, 200, 250, 300, 350, 400], "Ni in a cycle": [0, 0, 0.0081, 0.038, 0.068, 0.3, 0.79], "Si in a cycle": [0, 0, 0, 0.02, 0.038, 0.19, 0.62], "Ni from the precursor alone, with no sink for its carbon": [0, 0, 0, 0, 0, 0.023, 0.32], "Ni from the precursor alone, if its residues can form solids, and its carbon graphite, with no barrier": [0, 0, 0, 0, 0, 0.024, 0.33], "still_changing_in_the_last_cycle": "250 to 300 °C", "earlier_cycles_that_did_grow_where_the_last_doesn't,_if_ten_or_more": {"325 °C": 29}, "C left in broken ligands by its first dose": [1.6, 4.6, 11, 9.9, 8.2, 7.3, 4.5], "at_325_°C_where_the_cycles_give_no_growth": {"left_on_each_nm2": {"Cl*": 2.1, "CH3*": 1.8, "CH2C(CH2)N*": 0.74, "CH2C(CH2)NH*": 0.075}, "most_limiting_step": "None was confirmed. Making CH2C(CH2)NH2* + H* → CH3C(CH2)NH2* ten times faster both ways raises the growth a few cycles later from 0.15 to 0.26, the most of 32 tried that pile up no residue, but that gain fades. Over the last 20 of 200 more cycles the mean growth is 0.19 with that haste, and 0.15 without. No other step was followed so long."}}, "r²SCAN+rVV10": {"outcomes": {"50 to 250 °C": "no growth of NiSi2", "275 to 375 °C": "no growth of NiSi2, with solid C favoured", "400 °C": "self-limited growth, off the film's composition, with solid C favoured", "425 to 650 °C": "unlimited growth, off the film's composition, with solid C favoured"}, "°C": [100, 150, 200, 250, 300, 350, 400], "Ni in a cycle": [0, 0, 0, 0.015, 0.036, 0.072, 0.17], "Si in a cycle": [0, 0, 0, 0, 0, 0.016, 0.07], "Ni from the precursor alone, with no sink for its carbon": [0, 0, 0, 0, 0, 0, 0.011], "Ni from the precursor alone, if its residues can form solids, and its carbon graphite, with no barrier": [0, 0, 0, 0, 0, 0, 0], "still_changing_in_the_last_cycle": "300, 375 to 425 and 525 °C", "earlier_cycles_that_did_grow_where_the_last_doesn't,_if_ten_or_more": {"375 °C": 10}, "C left in broken ligands by its first dose": [4.3, 7.6, 12, 10, 8.6, 7.5, 6.5], "at_375_°C_where_the_cycles_give_no_growth": {"left_on_each_nm2": {"CH3*": 2.0, "Cl*": 1.4, "Ni*": 0.59, "CH2C(CH2)N*": 0.13}, "most_limiting_step": "Cl* + H* → HCl*, in the dose and purge of H2. Its barrier on the bare face is 1.89 eV. Made ten times faster both ways, it raises the growth a few cycles later from 0.075 to 0.16, the most of 37 tried that pile up no residue. Over the last 20 of 200 more cycles the mean growth is 0.15 with that haste, and 0.093 without."}}, "optB88-vdW": {"outcomes": {"50 to 150 °C": "no growth of NiSi2", "175 to 225 °C": "no growth of NiSi2, with solid Si3N4 favoured", "250 to 300 °C": "no growth of NiSi2, with solid C favoured", "325 to 375 °C": "self-limited growth, off the film's composition, with solid C favoured", "400 to 650 °C": "unlimited growth, off the film's composition, with solid C favoured"}, "°C": [100, 150, 200, 250, 300, 350, 400], "Ni in a cycle": [0, 0, 0.0055, 0.026, 0.072, 0.36, 1.4], "Si in a cycle": [0, 0, 0, 0, 0.031, 0.19, 0.71], "Ni from the precursor alone, with no sink for its carbon": [0, 0, 0, 0, 0, 0.023, 0.54], "Ni from the precursor alone, if its residues can form solids, and its carbon graphite, with no barrier": [0, 0, 0, 0, 0, 0.025, 0.58], "still_changing_in_the_last_cycle": "275 °C", "C left in broken ligands by its first dose": [0.22, 3.7, 10, 10, 10, 11, 7.7], "at_300_°C_where_the_cycles_give_no_growth": {"left_on_each_nm2": {"Cl*": 3.5, "CH2C(CH2)N*": 2.1, "CH3*": 1.9, "CH2C(CH2)NH*": 0.16}, "most_limiting_step": "None was confirmed. Making CH2C(CH2)NH2* + H* → CH3C(CH2)NH2* ten times faster both ways raises the growth a few cycles later from 0.072 to 0.17, the most of 32 tried that pile up no residue, but that gain fades. Over the last 20 of 200 more cycles the mean growth is 0.07 with that haste, and 0.071 without. No other step was followed so long."}}, "RPBE": {"outcomes": {"50 to 650 °C": "no growth of NiSi2"}, "°C": [100, 150, 200, 250, 300, 350, 400], "Ni in a cycle": [0, 0, 0, 0, 0, 0, 0], "Si in a cycle": [0, 0, 0, 0, 0, 0, 0], "Ni from the precursor alone, with no sink for its carbon": [0, 0, 0, 0, 0, 0, 0], "Ni from the precursor alone, if its residues can form solids, and its carbon graphite, with no barrier": [0, 0, 0, 0, 0, 0, 0], "C left in broken ligands by its first dose": [0, 0, 0, 0, 0, 0, 0], "at_400_°C_where_the_cycles_give_no_growth": {"left_on_each_nm2": {"Si*": 1.5}}}, "rev-vdW-DF2, if every adsorbate crowds every other": {"50 to 150 °C": "no growth of NiSi2", "175 °C": "no growth of NiSi2, with solid C favoured", "200 °C": "no growth of NiSi2, with solid Si3N4 favoured", "225 to 350 °C": "no growth of NiSi2, with solid C favoured", "375 to 400 °C": "no growth of NiSi2", "425 to 450 °C": "self-limited growth, off the film's composition", "475 to 650 °C": "self-limited growth, off the film's composition; the precursor by itself deposits more if its residues can form Ni3C (which is unstable to its elements at 300 °C, and so stands for an impure film)"}, "rev-vdW-DF2, if a metal atom can join or leave the film with one halogen, as at a kink": {"50 to 150 °C": "no growth of NiSi2", "175 °C": "no growth of NiSi2, with solid C favoured", "200 °C": "no growth of NiSi2, with solid SiC favoured", "225 to 325 °C": "no growth of NiSi2, with solid C favoured", "350 to 375 °C": "self-limited growth, off the film's composition, with solid C favoured", "400 to 600 °C": "unlimited growth, off the film's composition, with solid C favoured", "625 to 650 °C": "unlimited growth, off the film's composition"}}, "one_simulated_cycle": {"about": "Cycle 100 of rev-vdW-DF2's simulation at 375 °C, on each nm². Only the largest amounts are given.", "doses": [{"dose": "Ni(iPr-dad)2", "gases_given_off_less_taken_up": {"H2(g)": 1.2, "C2H4(g)": 0.68, "CH3C(CH2)NH2(g)": 0.65, "Ni(iPr-dad)2(g)": -0.51, "C2H2(g)": 0.5, "CH2CNH(g)": 0.29, "HCl(g)": 0.22}, "left_after_its_purge": {"CH3*": 1.3, "Cl*": 1.1, "CH2C(CH2)N*": 1.1, "CHCN*": 0.073, "CH2C(CH2)NH*": 0.051}, "change_in_solids": {"NiSi(s)": -0.57, "Ni2Si(s)": 0.44, "Ni3Si2(s)": 0.064}}, {"dose": "Si2Cl6", "gases_given_off_less_taken_up": {"C2H4(g)": 0.34, "HCl(g)": 0.21, "Si2Cl6(g)": -0.19, "HCN(g)": 0.13, "CH2CNH(g)": 0.12, "H2(g)": 0.082, "C2H2(g)": 0.068}, "left_after_its_purge": {"Cl*": 2.1, "CH3*": 0.84, "CH2C(CH2)N*": 0.81, "CHCN*": 0.13}, "change_in_solids": {"NiSi(s)": 0.8, "Ni2Si(s)": -0.36, "Ni3Si2(s)": -0.024}}, {"dose": "H2", "gases_given_off_less_taken_up": {"H2(g)": -1.2, "HCl(g)": 0.72, "CH2CNH(g)": 0.54, "CH3C(CH2)NH2(g)": 0.2, "C2H4(g)": 0.072, "HCN(g)": 0.056, "CH3(g)": 0.011}, "left_after_its_purge": {"Cl*": 1.3, "CH3*": 1.2, "CH2C(CH2)N*": 0.14}, "change_in_solids": {}}]}, "simulated_window_up_to_400_°C": {"rev-vdW-DF2": "none", "r²SCAN+rVV10": "none", "optB88-vdW": "none", "RPBE": "none", "agreement": "No functional has one.", "rev-vdW-DF2, if every adsorbate crowds every other": "none", "rev-vdW-DF2, if a metal atom can join or leave the film with one halogen, as at a kink": "none", "self-limited growth, without the window's other conditions": {"rev-vdW-DF2": "350 to 375 °C", "r²SCAN+rVV10": "400 °C", "optB88-vdW": "325 to 375 °C", "RPBE": "none"}}}